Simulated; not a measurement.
{"formula": "RuRhZnSn", "space_group": "F-43m", "property": "surface energy and work function", "of": {"face": "(1 1 0)", "termination": "RuRhZnSn, with RuRhZnSn at 2.19 Å beneath it as cut"}, "method": {"name": "r²SCAN on a slab", "program": "dft", "known_error": "In our r²SCAN tests, work functions were 0.2 eV too low on average and up to 0.7 (37 faces of 16 crystals), and five elements' mean surface energies within 21% of measurement; compounds' are untested."}, "notes": ["The surface stress is rough: in our test on one face of a metal, it went from 0.8 to 1.9 N/m with the mesh and the thickness.", "The cut breaks 14.7 Ru–Rh (3.10 Å), 14.7 Zn–Sn (3.10 Å), 7.4 Rh–Sn (2.68 Å), 7.4 Rh–Zn (2.68 Å), 7.4 Ru–Sn (2.68 Å) and 7.4 Ru–Zn (2.68 Å) bonds per nm², for the two new faces together.", "The slab is bare and stoichiometric. A learned potential (PET-OMat) chose its cut and starting positions, from which r²SCAN relaxed it. A reconstruction may have been missed, and no other thickness was tried.", "The values leave out spin–orbit coupling."], "values": {"surface_energy_J_per_m2": 1.7, "work_function_eV": 4.65, "tensile_surface_stress_averaged_over_directions_N_per_m": 3.1, "outer_atoms_move_out_from_slab_middle_A": {"Ru": -0.1, "Rh": -0.1, "Zn": 0.03, "Sn": 0.13}}, "structure": {"cell": {"a": 6.195}, "sites": [["Ru", "4a", 0, 0, 0], ["Rh", "4b", 0.5, 0.5, 0.5], ["Zn", "4c", 0.25, 0.25, 0.25], ["Sn", "4d", 0.75, 0.75, 0.75]], "relaxed_in": "r²SCAN", "starting_structure": "a calculated one from the Alexandria database", "slab": {"atoms": 28, "thickness_A": 15.3, "surface_cell": {"a": 4.38, "b": 6.2, "gamma": 90.0}}}, "ground_state": {"method": "r²SCAN", "program": "dft", "energy_above_hull_meV_per_atom": 2, "magnetic_order": "none"}, "run_times": {"this_property": ["The learned potential PET-OMat, first guess at the structure, which DFT may not use (4 atoms): 8 s on 4 vCPUs (AMD EPYC).", "The learned potential PET-OMat, screening and relaxations of candidate slabs, 3 runs (at most 112 atoms): from 17 s (1 face) to 58 s (8 faces) on 16 vCPUs (AMD EPYC), summing to 95 s.", "r²SCAN relaxation in a fixed cell, 6 runs (cell with vacuum): from 9 s (16 atoms, 81 k-points, 5 steps) to 2.0 min (40 atoms, 36 k-points, 6 steps) on 16 vCPUs, summing to 5.8 min.", "r²SCAN single point, 6 runs: from 24 s (20 atoms, 169 k-points, cell with vacuum) to 74 s (28 atoms, 117 k-points, cell with vacuum) on 16 vCPUs, summing to 4.5 min.", "r²SCAN single point, 5 runs: from 53 s (4 atoms, 3,549 k-points) to 2.1 min (8 atoms, 1,701 k-points) on 4 vCPUs (Intel Xeon), summing to 7.1 min.", "Together these used 3.6 vCPU-hours.", "These runs were for 6 cuts of its faces together."]}}